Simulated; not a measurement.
{"material": "amorphous SiO₂/largely crystalline HfO₂ with an oxide layer of 75% Nb and 25% Ca", "family": "dipole layers between amorphous silica and largely crystalline hafnia", "design": {"dopant": "Ca", "codopant": "Nb", "share": 75}, "added_cations_1e14_per_cm2": {"Ca": 1.81, "Nb": 5.44}, "method": "Learned potentials made this structure. NEP89 quenched the two films, and PET-MAD relaxed them, and then, with every mass set to 25 u, melted the middle of the stack at 5000 K, held it at 3200 K for 4.5 ps, cooled it to 1400 K in 9 ps and then to 100 K, and relaxed it. r²SCAN at 500 eV (PAW, Γ point, dipole correction) then relaxed it for up to 12 steps, towards 0.12 eV/Å. Atoms tagged 0 stayed where the potentials put them, and those tagged 2 moved as one body. The undoped stacks' and crystalline oxides' values were calculated beforehand in the DFT code, with the same PAW files. A threshold shift is the vacuum step of a blank, which is the same stack with a layer of HfO₂, less this stack's.", "check_against_measurements": "This method missed its check: for six elements, differences between mean shifts were 0.32 V off, where 0.25 was allowed and predicting no change gives 0.44. That supports a large change's direction, and not its size. The other quantities are unchecked. No measured shift was compared for Ca. No measured shift was compared for Nb.", "limits": "There is no silicon channel, gate metal or fixed charge, and the layer was put at the interface by hand. The potentials have no explicit long-range electrostatics. PET-MAD's energies favour large dipoles more than r²SCAN's do, so it probably exaggerates differences between layers. The slab's free faces can set its gap. The melt's height is fixed by an assumed volume for each oxide, which the added thickness mostly repeats.", "note": "This is one small glass. Its step scatters from glass to glass by 0.6 to 1.2 V, depending on the layer, so only the mean of many is a prediction. A state's shares are as the DFT code divides it among the atoms, and another division would give other shares.", "zero_of_the_shifts": "The blank only adds HfO₂ to HfO₂, which should shift nothing, yet its vacuum step lies 0.26 ± 0.05 V from that of the stack with no layer, for an unknown cause. So the zero of these shifts is unsure by about that much, and those from the blank were mostly more negative than the measured ones.", "threshold_shift_of_all_cells_V": {"mean": -0.289, "standard_error": 0.073, "cells": 126, "mean_from_the_stack_with_no_layer": -0.029}, "r2SCAN": {"vacuum_step_hafnia_less_silica_eV": -0.559, "slab_gap_eV": 2.89, "highest_filled_state_shares": {"O": 0.95, "Si": 0.0, "Hf": 0.04, "Nb": 0.0, "Ca": 0.0}, "lowest_empty_state_shares": {"O": 0.34, "Si": 0.0, "Hf": 0.04, "Nb": 0.62, "Ca": 0.0}, "threshold_shift_V": -0.417, "largest_force_left_eV_per_angstrom": 0.106, "dopants": {"Ca": {"effective_coordination_number": 5.28, "oxygen_bond_angstrom": 2.345, "share_of_its_oxygens_on_Si": 0.33, "share_of_its_oxygens_on_Hf": 0.5}, "Nb": {"effective_coordination_number": 4.88, "oxygen_bond_angstrom": 1.943, "share_of_its_oxygens_on_Si": 0.15, "share_of_its_oxygens_on_Hf": 0.67}}, "Si_O_Si_bridges": 46, "oxygens_on_one_Si": 4, "O_O_bonds": 0}, "structure_from_the_learned_potentials": {"cell_angstrom": [10.5, 10.5, 30.0], "elements": "O O O O O O Si O Si Si Si O O O O O Si Si Si O O O O O O Si Si Si O O O Si O O O O Si O O O O Si O O O O Si Si O O Si Si O O Si O O O O O Si Si Si Si O O O Si O O O Si O O Hf O O Hf O Hf O O O Hf O Hf O O O O Hf O Hf Hf Hf Hf O O O O O O Hf O O O Hf O Hf O O O O Hf O O Hf Hf O O O Hf O O Hf O Hf O O O Hf Hf O O O Hf Hf O O O O Hf O O O O O O Nb O O Nb Nb Ca O Nb O Nb O O O O O O O O Nb Ca O", "tags": "1011100110110100010100100110001000010111100100001000111100111110010101012111221222212211122121112112112221111211222212122112211221112212211122211111111111111111111111111", "positions_angstrom": [[7.798, 2.626, 10.027], [5.072, 6.774, 6.695], [5.908, 5.467, 9.773], [8.033, 4.211, 12.002], [0.8, 8.374, 12.186], [7.881, 7.636, 6.358], [1.552, 8.604, 6.701], [4.217, 8.019, 12.878], [4.306, 5.148, 9.927], [4.148, 9.952, 6.533], [7.783, 10.47, 11.842], [3.804, 6.134, 11.094], [2.979, 3.093, 6.603], [3.153, 2.322, 12.601], [3.766, 5.393, 8.425], [9.77, 1.144, 8.79], [4.413, 2.364, 6.834], [5.852, 8.153, 12.57], [8.202, 1.289, 9.194], [3.802, 3.683, 10.392], [1.189, 4.68, 8.184], [5.832, 3.13, 6.526], [1.143, 0.578, 12.175], [2.469, 7.542, 7.565], [9.342, 5.638, 5.637], [0.859, 6.818, 11.805], [1.792, 1.664, 13.187], [9.357, 4.074, 6.084], [6.7, 7.83, 8.55], [0.802, 9.751, 7.564], [1.031, 6.572, 10.201], [0.252, 5.694, 9.045], [4.373, 0.968, 5.986], [9.897, 6.681, 8.045], [2.63, 5.498, 6.102], [8.094, 6.568, 10.53], [3.447, 0.871, 8.987], [7.84, 1.509, 12.405], [0.503, 9.791, 10.081], [5.695, 2.719, 11.755], [9.986, 5.969, 12.238], [7.42, 2.819, 6.806], [1.883, 1.278, 8.804], [4.397, 5.528, 13.733], [0.444, 3.66, 5.996], [4.423, 2.023, 8.422], [1.805, 4.212, 6.728], [0.62, 0.262, 8.804], [5.922, 7.854, 10.977], [3.784, 10.035, 8.126], [9.432, 7.019, 6.505], [6.34, 7.835, 6.972], [6.602, 9.633, 12.595], [9.784, 4.726, 9.947], [6.642, 6.926, 9.905], [2.003, 6.273, 12.826], [8.34, 2.939, 5.398], [7.462, 1.465, 7.739], [10.356, 5.964, 16.162], [3.881, 0.972, 10.562], [4.154, 2.406, 11.327], [8.895, 5.323, 11.152], [3.632, 6.481, 12.678], [3.541, 6.37, 7.15], [8.438, 3.956, 7.482], [7.676, 0.08, 10.182], [2.795, 9.296, 5.828], [7.303, 2.787, 11.562], [5.598, 9.187, 6.408], [9.238, 9.843, 12.138], [0.24, 7.899, 5.961], [0.284, 9.811, 11.675], [7.789, 3.11, 22.584], [7.053, 1.013, 16.207], [3.189, 6.503, 20.257], [9.16, 8.133, 20.937], [7.788, 10.111, 22.585], [3.95, 1.356, 23.081], [1.122, 1.137, 17.139], [1.285, 6.605, 24.176], [7.832, 1.358, 24.541], [10.317, 6.607, 22.782], [10.316, 3.107, 22.784], [5.517, 2.966, 20.257], [2.58, 4.856, 24.552], [1.285, 3.105, 24.177], [1.642, 9.98, 19.021], [3.937, 1.61, 21.038], [1.552, 8.389, 16.699], [7.832, 4.858, 24.54], [6.54, 3.105, 24.171], [10.208, 6.669, 18.52], [9.202, 4.856, 23.069], [2.227, 3.286, 20.448], [7.723, 3.046, 16.879], [7.558, 10.147, 20.452], [0.139, 1.356, 24.597], [1.339, 5.121, 20.754], [9.251, 0.759, 20.592], [5.393, 1.355, 24.602], [6.595, 3.956, 15.447], [4.456, 10.3, 19.07], [1.286, 10.105, 24.177], [0.138, 4.857, 24.598], [2.539, 6.609, 22.595], [3.844, 4.671, 20.983], [0.415, 4.688, 17.74], [8.699, 4.621, 17.676], [5.442, 0.77, 17.629], [10.315, 10.105, 22.786], [3.96, 1.813, 16.699], [1.524, 1.37, 20.587], [5.063, 10.106, 22.789], [6.539, 6.605, 24.17], [2.58, 1.359, 24.554], [5.392, 8.355, 24.602], [5.785, 8.149, 18.139], [9.202, 1.356, 23.069], [7.488, 6.866, 18.429], [2.537, 3.11, 22.594], [7.79, 6.61, 22.584], [7.344, 6.428, 20.46], [8.514, 8.432, 16.405], [2.58, 8.358, 24.551], [3.952, 8.355, 23.08], [7.117, 9.994, 18.35], [10.475, 6.554, 20.628], [5.392, 4.856, 24.602], [7.832, 8.357, 24.539], [6.356, 4.763, 20.394], [3.051, 10.306, 20.457], [0.117, 1.076, 19.141], [0.138, 8.354, 24.599], [5.063, 3.106, 22.789], [9.023, 5.251, 20.86], [6.539, 10.104, 24.171], [9.203, 8.356, 23.069], [4.347, 4.746, 16.289], [6.508, 1.256, 20.589], [6.48, 8.309, 20.275], [5.064, 6.605, 22.788], [3.95, 4.855, 23.081], [2.537, 10.112, 22.595], [0.529, 3.112, 19.046], [1.551, 7.627, 19.824], [3.762, 3.046, 19.015], [5.985, 6.87, 16.373], [2.312, 5.052, 18.334], [8.463, 10.353, 16.792], [9.696, 0.292, 15.368], [1.973, 0.9, 14.618], [5.945, 5.689, 14.986], [3.305, 3.625, 17.159], [10.056, 4.746, 14.268], [0.698, 2.754, 13.693], [8.597, 6.516, 16.755], [9.451, 3.056, 15.646], [0.368, 1.777, 15.59], [6.515, 7.047, 13.531], [3.685, 8.387, 21.022], [9.78, 9.708, 18.256], [6.292, 2.629, 18.299], [1.521, 3.616, 16.325], [4.394, 6.971, 18.802], [5.025, 9.48, 16.738], [9.004, 1.526, 17.752], [0.706, 8.446, 18.237], [2.862, 10.195, 16.294], [8.059, 5.864, 15.117]]}, "structure_after_r2SCAN": {"cell_angstrom": [10.5, 10.5, 30.0], "elements": "O O O O O O Si O Si Si Si O O O O O Si Si Si O O O O O O Si Si Si O O O Si O O O O Si O O O O Si O O O O Si Si O O Si Si O O Si O O O O O Si Si Si Si O O O Si O O O Si O O Hf O O Hf O Hf O O O Hf O Hf O O O O Hf O Hf Hf Hf Hf O O O O O O Hf O O O Hf O Hf O O O O Hf O O Hf Hf O O O Hf O O Hf O Hf O O O Hf Hf O O O Hf Hf O O O O Hf O O O O O O Nb O O Nb Nb Ca O Nb O Nb O O O O O O O O Nb Ca O", "tags": "1011100110110100010100100110001000010111100100001000111100111110010101012111221222212211122121112112112221111211222212122112211221112212211122211111111111111111111111111", "positions_angstrom": [[7.82, 2.641, 10.002], [5.072, 6.774, 6.695], [5.924, 5.51, 9.789], [8.009, 4.272, 11.957], [0.848, 8.419, 12.177], [7.881, 7.636, 6.358], [1.552, 8.604, 6.701], [4.22, 8.118, 12.811], [4.326, 5.183, 9.928], [4.148, 9.952, 6.533], [7.823, 10.529, 11.84], [3.794, 6.206, 11.048], [2.979, 3.093, 6.603], [3.216, 2.354, 12.583], [3.766, 5.393, 8.425], [9.77, 1.144, 8.79], [4.413, 2.364, 6.834], [5.852, 8.28, 12.523], [8.202, 1.289, 9.194], [3.855, 3.71, 10.39], [1.189, 4.68, 8.184], [5.832, 3.13, 6.526], [1.159, 0.637, 12.22], [2.469, 7.542, 7.565], [9.342, 5.638, 5.637], [0.89, 6.874, 11.765], [1.846, 1.747, 13.196], [9.357, 4.074, 6.084], [6.7, 7.83, 8.55], [0.802, 9.751, 7.564], [1.05, 6.602, 10.166], [0.252, 5.694, 9.045], [4.373, 0.968, 5.986], [9.897, 6.681, 8.045], [2.63, 5.498, 6.102], [8.121, 6.624, 10.539], [3.447, 0.871, 8.987], [7.926, 1.568, 12.378], [0.537, 9.828, 10.104], [5.742, 2.7, 11.728], [10.03, 6.026, 12.22], [7.42, 2.819, 6.806], [1.883, 1.278, 8.804], [4.482, 5.637, 13.661], [0.444, 3.66, 5.996], [4.423, 2.023, 8.422], [1.805, 4.212, 6.728], [0.62, 0.262, 8.804], [5.942, 7.943, 10.942], [3.784, 10.035, 8.126], [9.432, 7.019, 6.505], [6.34, 7.835, 6.972], [6.594, 9.753, 12.567], [9.79, 4.751, 9.962], [6.664, 6.963, 9.923], [2.031, 6.318, 12.804], [8.34, 2.939, 5.398], [7.462, 1.465, 7.739], [10.506, 6.431, 16.113], [3.903, 0.982, 10.55], [4.201, 2.418, 11.309], [8.913, 5.372, 11.17], [3.674, 6.563, 12.638], [3.541, 6.37, 7.15], [8.438, 3.956, 7.482], [7.692, 0.09, 10.182], [2.795, 9.296, 5.828], [7.344, 2.828, 11.543], [5.598, 9.187, 6.408], [9.264, 9.872, 12.141], [0.24, 7.899, 5.961], [0.319, 9.867, 11.702], [7.95, 3.576, 22.509], [7.241, 1.397, 16.08], [3.412, 6.956, 20.142], [9.358, 8.585, 20.859], [7.95, 10.577, 22.51], [4.112, 1.822, 23.007], [1.36, 1.556, 17.103], [1.446, 7.071, 24.102], [7.994, 1.824, 24.467], [10.478, 7.073, 22.708], [10.477, 3.573, 22.71], [5.672, 3.425, 20.135], [2.741, 5.322, 24.478], [1.447, 3.571, 24.102], [1.743, 10.363, 18.992], [4.069, 2.107, 20.953], [1.748, 8.739, 16.671], [7.994, 5.323, 24.465], [6.701, 3.57, 24.096], [10.375, 7.074, 18.499], [9.364, 5.322, 22.994], [2.408, 3.699, 20.388], [7.938, 3.406, 16.739], [7.688, 10.603, 20.379], [0.3, 1.821, 24.522], [1.53, 5.543, 20.64], [9.381, 1.185, 20.42], [5.554, 1.82, 24.528], [6.694, 4.202, 15.322], [4.478, 10.906, 18.893], [1.447, 10.57, 24.102], [0.3, 5.322, 24.524], [2.7, 7.075, 22.521], [4.035, 5.106, 20.882], [0.607, 5.165, 17.746], [8.874, 4.991, 17.559], [5.629, 1.216, 17.501], [10.476, 10.571, 22.711], [4.142, 2.264, 16.541], [1.668, 1.793, 20.502], [5.225, 10.571, 22.715], [6.7, 7.07, 24.096], [2.741, 1.825, 24.479], [5.553, 8.82, 24.527], [6.055, 8.519, 17.989], [9.364, 1.822, 22.995], [7.701, 7.23, 18.346], [2.699, 3.576, 22.519], [7.951, 7.075, 22.509], [7.55, 6.86, 20.374], [8.467, 8.802, 16.296], [2.742, 8.824, 24.476], [4.113, 8.821, 23.005], [7.276, 10.471, 18.279], [10.693, 7.007, 20.608], [5.554, 5.321, 24.527], [7.993, 8.823, 24.464], [6.545, 5.209, 20.288], [3.193, 10.768, 20.37], [0.294, 1.493, 19.026], [0.299, 8.82, 24.524], [5.225, 3.571, 22.715], [9.229, 5.705, 20.793], [6.701, 10.57, 24.097], [9.364, 8.821, 22.994], [4.479, 5.147, 16.211], [6.633, 1.709, 20.522], [6.674, 8.738, 20.138], [5.225, 7.07, 22.713], [4.112, 5.321, 23.006], [2.699, 10.577, 22.52], [0.727, 3.538, 18.957], [1.759, 8.031, 19.735], [3.902, 3.489, 18.883], [6.212, 7.126, 16.312], [2.503, 5.526, 18.206], [8.592, 10.663, 16.66], [9.85, 0.564, 15.26], [2.033, 1.075, 14.65], [6.044, 5.911, 14.938], [3.419, 4.005, 17.038], [10.582, 5.065, 14.304], [0.818, 2.917, 13.647], [8.707, 6.825, 16.616], [9.555, 3.422, 15.413], [0.429, 2.091, 15.586], [6.57, 7.207, 13.466], [3.861, 8.856, 20.928], [9.926, 10.099, 18.092], [6.494, 3.033, 18.194], [1.588, 4.068, 16.223], [4.605, 7.446, 18.695], [5.258, 9.874, 16.658], [9.308, 1.95, 17.485], [0.848, 8.823, 18.171], [3.042, 10.568, 16.369], [8.204, 6.116, 15.017]]}, "run_times": ["melt and quench of 2 cells with the learned potential PET-MAD, 64 runs (169 atoms): 3,051 to 6,367 s each on 4 vCPUs (AMD EPYC).", "r²SCAN relaxation, 128 runs (169 atoms): 98 to 828 s each on 16 vCPUs (AMD EPYC, Intel Xeon).", "HSE06 single point, 3 runs (169 atoms): 492 to 898 s each on 16 vCPUs (AMD EPYC, Intel Xeon)."]}